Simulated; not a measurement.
{"formula": "Co4Al3Si", "space_group": "P4/mmm", "property": "surface energy and work function", "of": {"face": "(1 0 0)", "termination": "half a plane of Co, with Al3Si at 1.40 Å beneath it as cut"}, "method": {"name": "r²SCAN on a slab", "program": "dft", "known_error": "In our r²SCAN tests on four faces of Fe and Ni, work functions were 0.25 to 1.0 eV too low, and Fe's mean surface energy matched measurement; other magnets' are untested."}, "notes": ["The slab was started in the crystal's magnetic order, and no other was tried at the face.", "The surface stress is rough: in our test on one face of a metal, it went from 0.8 to 1.9 N/m with the mesh and the thickness.", "The moments are sizes, for each element's outermost atoms, however deep those lie. Each is within a sphere whose radius is about 0.4 of its atom's shortest bond, so a change in that bond at the face changes the value by that alone.", "The cut leaves half of one plane on each side, and a face that ends in a whole plane can have very different values.", "The cut breaks 37.8 Co–Al (2.44 to 2.49 Å), 18.9 Co–Co (2.60 to 2.88 Å), 12.6 Co–Si (2.37 Å) and 9.5 Al–Al (2.80 Å) bonds per nm², for the two new faces together.", "The slab is bare and stoichiometric. A learned potential (PET-OMat) chose its cut and starting positions, from which r²SCAN relaxed it. A reconstruction may have been missed, and no other thickness was tried.", "The remaining notes are on the crystal's structure and ground state.", "r²SCAN puts the magnetic metals Cr, Fe and Co too low in energy beside many of their compounds, so one that has been made can seem unstable, most of all where that element is among its competing phases.", "r²SCAN can give a metal moments that are too large, or that the real one lacks, and can choose the wrong order."], "structure": {"cell": {"a": 2.798, "c": 11.334}, "sites": [["Co", "2g", 0, 0, 0.1271], ["Co", "2g", 0, 0, 0.3852], ["Al", "1c", 0.5, 0.5, 0], ["Al", "2h", 0.5, 0.5, 0.2524], ["Si", "1d", 0.5, 0.5, 0.5]], "relaxed_in": "r²SCAN", "starting_structure": "a calculated one from the Alexandria database", "slab": {"atoms": 32, "thickness_A": 11.2, "surface_cell": {"a": 2.8, "b": 11.33, "gamma": 90.0}}}, "values": {"surface_energy_J_per_m2": 2.86, "work_function_eV": 4.51, "tensile_surface_stress_averaged_over_directions_N_per_m": 3.5, "outer_atoms_move_out_from_slab_middle_A": {"Co": {"least": -0.12, "greatest": 0.03}}, "moment_within_spheres_of_topmost_atoms_μB": {"Co": 1.27}, "their_moment_within_spheres_in_the_crystal_μB": {"Co": {"least": 0.27, "greatest": 0.73}}}, "ground_state": {"method": "r²SCAN", "program": "dft", "energy_above_hull_meV_per_atom": 13, "magnetic_order": "ferromagnetic"}, "notes_on_the_results": {"notes": ["Another cut of this face gives 2.67 J/m², as the mean of its two sides."]}, "run_times": {"this_property": ["The learned potential PET-OMat, first guess at the structure, which DFT may not use (8 atoms): 9 s on 4 vCPUs (AMD EPYC).", "The learned potential PET-OMat, screening and relaxations of candidate slabs, 3 runs (at most 96 atoms): from 25 s (1 face) to 3.0 min (15 faces) on 16 vCPUs (AMD EPYC), summing to 3.9 min.", "r²SCAN relaxation in a fixed cell, 6 runs (spin-polarised, cell with vacuum): from 25 s (16 atoms, 100 k-points, 4 steps) to 7.1 min (32 atoms, 52 k-points, 8 steps) on 16 vCPUs (Intel Xeon), summing to 17 min.", "r²SCAN single point, 7 runs (spin-polarised): from 23 s (8 atoms, 2,400 k-points) to 5.1 min (48 atoms, 70 k-points, cell with vacuum) on 16 vCPUs, summing to 10 min.", "r²SCAN single point, 2 runs (cell with vacuum): 27 s (16 atoms, 196 k-points) and 46 s (8 atoms, 400 k-points, spin-polarised) on 4 vCPUs (Intel Xeon).", "Together these used 8.3 vCPU-hours.", "These runs were for 5 cuts of its faces together."]}}